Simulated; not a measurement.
{"formula": "Hg2CdZnS4", "space_group": "I-42m", "property": "effective masses", "method": {"name": "r²SCAN without spin–orbit coupling or phonons, as the bare bands' conductivity masses, averaged over each edge's carriers at 300 K", "program": "The DFT code and BoltzTraP2 26.3.1"}, "notes": ["A carrier's mass is the harmonic mean over directions.", "The distance to the next band is the least at one k-point, among the states within 0.1 eV of the edge.", "Spin–orbit coupling splits a degenerate valence top, and can make the holes' density-of-states mass lighter."], "caution": "Some of these results are doubtful; see the notes after them.", "structure": {"cell": {"a": 5.783, "c": 11.514}, "sites": [["Hg", "4d", 0, 0.5, 0.25], ["Cd", "2a", 0, 0, 0], ["Zn", "2b", 0, 0, 0.5], ["S", "8i", 0.2349, 0.2349, 0.3835]], "relaxed_in": "r²SCAN", "starting_structure": "a calculated one from the Alexandria database"}, "values": {"electron_mass_mₑ": 0.11, "electron_masses_by_direction_mₑ": {"in the ab plane": 0.1, "along c": 0.12}, "electron_density_of_states_mass_mₑ": 0.1, "effective_density_of_conduction_states_at_300_K_per_cm3": 7.9e+17, "conduction_bottom_at": "Γ", "distance_to_the_next_conduction_band_eV": 3.0, "hole_mass_mₑ": 0.72, "hole_masses_by_direction_mₑ": {"in the ab plane": 0.7, "along c": 0.77}, "hole_density_of_states_mass_mₑ": 1.3, "effective_density_of_valence_states_at_300_K_per_cm3": 3.9e+19, "valence_top_at": "Γ", "distance_to_the_next_valence_band_eV": 0.0}, "ground_state": {"method": "r²SCAN", "program": "dft", "energy_above_hull_meV_per_atom": 24, "magnetic_order": "none"}, "notes_on_the_results": {"notes": ["Two bands meet at the valence top.", "The gap of these bands, 0.76 eV, is well under HSE06's with spin–orbit coupling, 1.36, so a light band's mass is probably too light.", "The remaining notes are on the crystal's structure and ground state.", "Without spin–orbit coupling, a narrow gap in r²SCAN of a compound of Sb, Te, Hg or Tl can be too wide as well as too narrow."], "on_the_method": {"known_error": "These bands' gap is far from HSE06's, which our tests don't cover, and a light band's mass can then be off by a factor of two or more."}}, "run_times": {"this_property": ["r²SCAN single point with band energies, 2 runs (8 atoms, 147 k-points): 9 s (bands at 30 k-points) and 21 s (bands at 111 k-points) on 4 vCPUs (AMD EPYC).", "r²SCAN single point with band energies, 4 runs (8 atoms, 147 k-points): from 14 s (bands at 210 k-points) to 38 s (bands at 320 k-points) on 16 vCPUs (AMD EPYC), summing to 81 s.", "BoltzTraP2, band interpolation and Boltzmann transport (8 atoms, 4 bands, 584 irreducible k-points): 19 s on 4 vCPUs (AMD EPYC).", "Together these used 25 vCPU-minutes."]}}